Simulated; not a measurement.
{"step": "Ir(CH2CHCH2)(CO)3* → Ir(CH2CCH2)(CO)3* + H*", "face": "IrSi(011)", "about": "Part of a network of reactions for the thermal atomic layer deposition of IrSi on itself. The slab was cut from the crystal at rev-vdW-DF2's lattice (a = 5.556, b = 3.295, c = 6.265 Å), and is 7.4 Å thick, with its lowest 50% of atoms held and Si outermost. In rev-vdW-DF2 it had the lowest surface energy, by only 1 to 3%, of 38 endings of 9 low-index faces that aren't polar, each in its smallest cell, at chemical potentials midway between those of the film's equilibria with its two neighbouring solids. In rev-vdW-DF2's tests of this slab with Cl, CO and an adatom, a finer k-mesh than the energies' moved an energy of adsorption by up to 0.03 eV (1.6%), and more held layers by 0.07 eV (4.1%), where the percentages are of those energies' mean size.", "method": "Plane-wave PAW DFT in our DFT code. rev-vdW-DF2 made the structures and vibrations, from starts that learned potentials proposed, and r²SCAN+rVV10, optB88-vdW and RPBE are single points on those structures. optB88-vdW is close kin to rev-vdW-DF2, so their agreement shows little, and RPBE has no dispersion, so it binds large fragments too weakly. A star marks what is adsorbed. Each fragment is alone in its cell on a clean face, where a film that grows is crowded and rough. Energies are electronic, with no zero-point energy unless they say so. The slab is Ir48Si48, with its lowest 48 atoms held, in a cell of 1.57 nm² by 27.5 Å, with a dipole correction. Its k-mesh is 2×2 shifted for structures and 2×2 shifted for energies, which are extrapolated from a Gaussian smearing of 0.2 eV. Each energy had a search for lower electronic states. rev-vdW-DF2's also tested for a magnet, and the other methods have spin only where it found one. Wavenumbers are with the slab held still, so by the reduced mass the stretch of a bond to one of its atoms is too low, by up to about half where that atom is much the lighter. Reactants and products are each at their lowest found, and apart, from runs that aren't among those timed here. For a metal complex that any cycle doses, a whole silane, H2, O2, O3 and N2O, that is only among the forms in which it lands from the gas. Free molecules and solids were relaxed in rev-vdW-DF2 too, in cells and meshes of their own, and each method has one cutoff for them and the slab. Atoms count as bonded within 1.22 times the sum of their covalent radii plus 0.1 Å, and hollows of different stacking aren't told apart.", "search": "The learned potential PET-MAD began 18 scans and 40 guesses with the bonds half made, and refined the lowest, which it also tried at 24 other places. Another learned potential climbed from 32 copies of the lowest tops. DFT tried 2 of the lowest paths, and a lower one may exist. Moves between sites and conformers are taken to be faster than the step. One calculator jumped between all these structures, which is the likely cause of any warning on its trajectory's energy.", "known_errors": ["Against 15 barriers of small molecules on Ru, Rh, Ir and NiAl, derived from measurements (three are those of functionals that match molecular beams, one of them RPBE), the mean absolute error was 0.41 eV (46% of the mean size) in rev-vdW-DF2, 0.50 (55%) in r²SCAN+rVV10, 0.35 (39%) in optB88-vdW and 0.16 (18%) in RPBE. On average rev-vdW-DF2 put the 7 from the gas 0.56 eV (77%) too low, the 5 splittings on the surface 0.29 eV (31%) too low and the 3 recombinations 0.28 eV (22%) too high. In rev-vdW-DF2, 29 differences between them of over 0.2 eV (0.87 on average) were 58% off, and 86% had the right sign. So rev-vdW-DF2 missed our pass mark (0.2 eV and 25%, with differences under 50% off and 85% right in sign). RPBE met it. Trends between faces are barely tested. No measured case had a halogen, a precursor or a large ligand, or was on Mo or a silicide.", "In all 26 whole reactions that were checked against tabulated enthalpies (of metal halides, carbonyls and RuO₄), all four methods put the way from the gaseous precursor to the film too far uphill, by a mean 1.6 to 1.9 eV a molecule (47% to 57% of the mean size). Their spread doesn't show this error, and how it's shared among the steps is unknown.", "A random 162 steps were searched again on PET-MAD alone, about three times as hard and from another seed. In rev-vdW-DF2 its top was over 0.1 eV lower (about 14% of a typical barrier) in 24, and that much higher in 11. Only 10 of the lower ones were converged saddles that lead to the products, and those were at most 0.5 eV lower.", "As a test of the program alone, VASP made r²SCAN+rVV10 single points on the same structures for 1099 steps of smaller fragments without spin. Its barriers differed from our DFT code's by a mean 0.004 eV (0.6% of their mean size), and by at most 0.03."], "outcome": "The top is a saddle that was converged on DFT's forces, with a negative curvature along its mode. DFT relaxations from its two sides gave the structures before and after it. Those could stop at 0.05 eV/Å, so either may be a shelf and no true minimum.", "reaction_energy_eV": {"rev-vdW-DF2": -0.35, "r²SCAN+rVV10": -0.46, "optB88-vdW": -0.13, "RPBE": -0.09, "range": "0.37 eV, 144% of their mean size (0.33 eV without RPBE)", "signs": "agree"}, "in_rev-vdW-DF2": {"apart": {"Ir(CH2CHCH2)(CO)3*": "Ir to 1 Ir and 1 Si; C to 1 Si; C to 1 Ir; O to 1 Si", "Ir(CH2CCH2)(CO)3*": "Ir to 3 Ir and 2 Si; C to 1 Si (×2); C to 1 Ir (×3)", "H*": "H to 1 Ir"}, "along_the_path": {"before": {"eV_against_the_top_on_the_structures_mesh": -1.4, "parting_C5–H6_Å": 1.09, "bonded": "Ir to 1 Ir and 1 Si; C to 1 Si; C to 1 Ir; O to 1 Si"}, "top": {"eV_against_the_top_on_the_structures_mesh": 0.0, "parting_C5–H6_Å": 1.75, "bonded": "Ir to 1 Ir and 1 Si; H to 1 Ir; C to 1 Si; C to 1 Ir and 1 Si; O to 1 Si"}, "after": {"eV_against_the_top_on_the_structures_mesh": -0.8, "parting_C5–H6_Å": 2.65, "bonded": "Ir to 1 Ir and 1 Si; H to 1 Ir; C to 1 Si; C to 1 Ir; O to 1 Si"}}, "at_the_top": {"bonds_to_the_slab_Å": {"Ir1–Si(s)": [2.66], "Ir1–Ir(s)": [2.9], "H6–Ir(s)": [1.71], "C7–Si(s)": [1.92], "C14–Ir(s)": [1.99], "C14–Si(s)": [2.42], "O15–Si(s)": [1.82]}, "own_bonds_Å": {"Ir1–C2": 2.37, "Ir1–C5": 2.15, "C2–C5": 1.39, "C5–C7": 1.48, "Ir1–C10": 1.92, "C10–O11": 1.15, "Ir1–C12": 1.91, "C12–O13": 1.15, "Ir1–C14": 2.11, "C14–O15": 1.31}, "bader_charge_e": -1.42, "bader_charges_e": {"Ir1": 0.49, "C2": -0.1, "C5": -0.23, "C7": -0.58, "C10": 0.95, "O11": -1.1, "C12": 0.95, "O13": -1.11, "C14": 0.39, "O15": -1.28}, "work_function_eV": {"clean": 4.95, "with_it": 4.67}, "d_band_centre_of_the_bonded_atoms_when_clean_eV": -2.1, "largest_move_of_a_slab_atom_Å": 0.21, "wavenumbers_cm-1": "628i 52 58 61 80 87 88 112 164 194 213 248 287 349 376 417 448 450 457 485 492 511 530 563 590 671 708 783 803 886 908 987 1027 1081 1190 1292 1338 1383 1454 1990 2028 2949 2981 3012 3104"}}, "run_times": ["a search for a fragment's poses with the learned potential PET-MAD (111 atoms): 1,327 s on 16 vCPUs (AMD EPYC).", "a search for a step's saddles with the learned potential PET-MAD (111 atoms): 1,460 s on 16 vCPUs (AMD EPYC).", "rev-vdW-DF2 search for a saddle and its ends in our DFT code, with the learned potential PET-MAD choosing the steps, 2 runs (111 atoms): 823 to 1,112 s each on 16 vCPUs (AMD EPYC, Intel Xeon).", "rev-vdW-DF2 relaxation of a slab in our DFT code (96 atoms): 55 s on 16 vCPUs (AMD EPYC).", "rev-vdW-DF2 single point on a slab in our DFT code, with a search for lower electronic states, 3 runs (96 to 111 atoms): 26 to 309 s each on 16 vCPUs (AMD EPYC).", "r²SCAN+rVV10 single point on a slab in our DFT code, with a search for lower electronic states, 2 runs (96 to 111 atoms): 161 to 269 s each on 16 vCPUs (AMD EPYC).", "optB88-vdW single point on a slab in our DFT code, with a search for lower electronic states, 2 runs (96 to 111 atoms): 31 to 62 s each on 16 vCPUs (AMD EPYC).", "RPBE single point on a slab in our DFT code, with a search for lower electronic states, 2 runs (96 to 111 atoms): 26 to 33 s each on 16 vCPUs (AMD EPYC).", "searches for saddles and their ends with a learned potential, and not DFT (111 atoms): 41 s on one shared H100.", "rev-vdW-DF2 force constants of an adsorbate by finite differences in our DFT code, 3 runs (111 atoms): 651 to 1,084 s each on 16 vCPUs (AMD EPYC)."]}